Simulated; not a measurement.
{"formula": "Mo3PdPtN", "space_group": "P2_13", "property": "orbital make-up of the electronic states", "method": {"name": "r²SCAN, with Löwdin's projections of the states", "program": "our DFT code", "known_error": "In our tests on 61 crystals, our DFT code and VASP agreed within 0.05 eV on a centre and 1 point on a share nine times in ten, but another choice of orbitals often changes a share by 10 to 60% of itself, and typically moves a centre by 0.1 eV, or by 0.3 for an early metal's d and 0.7 for a metal's p."}, "notes": ["Our DFT code projects the states on free atoms' orbitals, made orthogonal by Löwdin's method, and our own script averages over energy, so counts and shares are approximate.", "A shell's centre is the mean energy of the middle 80% of its filled states, over all its element's atoms, and its marks are the means around their 10% and 90% points. Its count includes its share of the bonds, so a formally empty shell has one too.", "What a shell has below the lowest energy that is counted, as in the 2s bands of N, O and F, is left out, so its count can be short.", "Energies are from the Fermi level, and states are counted down to −12 eV. A shell may have gaps between its marks, so its centre is a mean and needn't be a level. Weight in a distant band can pull a mark far out, and the centre too.", "Densities of states are of both spins, and are converged to about 5%, except beside narrow peaks and in dips. Those at the Fermi level are averaged over about 0.1 eV, so beside a steep edge they take in its tail.", "The rest of the states lies in shells that aren't named, such as most elements' outer s, or in no orbital, as between the atoms. Most metals' empty p shells aren't projected on, so their neighbours' counts and shares take in part of that weight.", "These states are calculated without spin–orbit coupling, which would split Pt 5d."], "values": {"filled_shells": {"Mo 4d": {"electrons_per_atom": 5.0, "centre_eV": -3.01, "lower_mark_eV": -6.5, "upper_mark_eV": -0.6}, "Pd 4d": {"electrons_per_atom": 9.1, "centre_eV": -3.9, "lower_mark_eV": -5.9, "upper_mark_eV": -1.4}, "Pt 5d": {"electrons_per_atom": 8.8, "centre_eV": -4.09, "lower_mark_eV": -5.9, "upper_mark_eV": -1.4}, "N 2p": {"electrons_per_atom": 4.0, "centre_eV": -6.1, "lower_mark_eV": -7.7, "upper_mark_eV": -3.0}}, "states_at_the_fermi_level_per_eV_per_atom": 0.23, "mean_states_per_eV_per_atom_in_ranges_from_the_fermi_level": {"−1.5 to 0 eV": 0.77, "−0.3 to 0 eV": 0.39, "0 to 0.3 eV": 0.46, "0 to 1.5 eV": 0.7}, "shares_at_the_fermi_level_percent": {"Mo 4d": 65, "Pt 5d": 12, "Pd 4d": 10, "N 2p": 4, "the rest": 9}, "states_at_the_fermi_level_per_eV_per_atom_of_its_element": {"Mo 4d": 0.3, "Pd 4d": 0.13, "Pt 5d": 0.17, "N 2p": 0.063}}, "structure": {"cell": {"a": 6.837}, "sites": [["Mo", "12b", 0.0464, 0.1222, 0.8023], ["Pd", "4a", 0.1923, 0.1923, 0.1923], ["Pt", "4a", 0.5589, 0.5589, 0.5589], ["N", "4a", 0.8737, 0.8737, 0.8737]], "relaxed_in": "r²SCAN", "starting_structure": "a calculated one from the Materials Project"}, "ground_state": {"method": "r²SCAN", "program": "our DFT code", "energy_above_hull_meV_per_atom": 0, "magnetic_order": "none"}, "notes_on_the_results": {"notes": ["Within 1.5 eV of the Fermi level the density of states, per eV and atom and averaged over about 0.1 eV, is highest (1.22) at +1.00 eV. Within 1.5 eV of the Fermi level it is lowest (0.22) at −0.05 eV."]}, "run_times": {"this_property": ["Our DFT code, r²SCAN single point with density of states (24 atoms, 5×5×5 k-mesh, 10×10×10 k-mesh for the density of states): 54 s on 16 vCPUs (AMD EPYC)."]}}